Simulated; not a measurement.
{"series": "Ions by the loss of Cl from MFCl2, in the gas", "what_changes": "the central atom, M", "about": "These values are gathered from the members' own records, and the series may have further members that aren't given here. A pair of members is compared in the methods that have both. The methods disagree on it if two put it in opposite orders, each by more than any stated margin, and it's otherwise too close to tell if one is within that margin. Signs are counted likewise. A percentage is null where the mean size is within the margin. Agreement between methods doesn't show that they're right.", "quantities": [{"quantity": "the threshold at 0 K of dissociative attachment, with the electron on what is lost, in eV", "methods_and_checks": ["A threshold is the least energy that an electron has to bring for the parts at rest, with no barrier or resonance calculated, and a negative one means that the step gives out energy. Single points in PySCF, in a triple-zeta basis with diffuse functions (quadruple zeta for CCSD(T)), on ωB97X-D3(BJ) structures, with a shared spin–orbit shift and, unless the value is vertical, zero-point energy. A member may never have been made. Each ion has the lowest form that any start reached. Other isomers weren't searched for, and may lie lower. Thresholds of attachment aren't checked against measurements."], "members": [{"member": "e⁻ + ScFCl2 → ScFCl + Cl⁻", "ωB97M-V": 1.59, "PBE0-D3(BJ)": 1.64, "r²SCAN-D4": 1.69, "B2GP-PLYP-D3(BJ)": 1.73, "CCSD(T)": 1.81}, {"member": "e⁻ + YFCl2 → YFCl + Cl⁻", "ωB97M-V": 1.75, "PBE0-D3(BJ)": 1.7, "r²SCAN-D4": 1.72, "B2GP-PLYP-D3(BJ)": 1.73, "CCSD(T)": 1.76}, {"member": "e⁻ + LaFCl2 → LaFCl + Cl⁻", "ωB97M-V": 1.82, "PBE0-D3(BJ)": 1.74, "r²SCAN-D4": 1.71, "B2GP-PLYP-D3(BJ)": 1.77, "CCSD(T)": 1.76}, {"member": "e⁻ + TiFCl2 → TiFCl + Cl⁻", "ωB97M-V": 1.02, "PBE0-D3(BJ)": 1.13, "r²SCAN-D4": 1.27, "B2GP-PLYP-D3(BJ)": 1.15, "CCSD(T)": 1.25}, {"member": "e⁻ + ZrFCl2 → ZrFCl + Cl⁻", "ωB97M-V": 1.77, "PBE0-D3(BJ)": 1.77, "r²SCAN-D4": 1.78, "B2GP-PLYP-D3(BJ)": 1.86, "CCSD(T)": 1.84}, {"member": "e⁻ + HfFCl2 → HfFCl + Cl⁻", "note": "In the reference determinant of CCSD(T), HfFCl is a mixture of spins (⟨S²⟩ is 0.48, against 0.00 for a pure singlet), which makes CCSD(T) less sure.", "ωB97M-V": 1.5, "PBE0-D3(BJ)": 1.74, "r²SCAN-D4": 1.86, "B2GP-PLYP-D3(BJ)": 1.69, "CCSD(T)": 1.57}, {"member": "e⁻ + NbFCl2 → NbFCl + Cl⁻", "ωB97M-V": 0.85, "PBE0-D3(BJ)": 0.87, "r²SCAN-D4": 0.89, "B2GP-PLYP-D3(BJ)": 0.9, "CCSD(T)": 0.83}, {"member": "e⁻ + TaFCl2 → TaFCl + Cl⁻", "note": "The triplet of TaFCl2 lies too close to its singlet to be sure of its spin. In ωB97M-V, TaFCl2 is a mixture of spins (⟨S²⟩ is 0.29, against 0.00 for a pure singlet), and no energy is corrected for that. Its own record has more doubts.", "ωB97M-V": 1.44, "PBE0-D3(BJ)": 1.28, "r²SCAN-D4": 1.38, "B2GP-PLYP-D3(BJ)": 1.4, "CCSD(T)": 1.33}, {"member": "e⁻ + MoFCl2 → MoFCl + Cl⁻", "ωB97M-V": 0.47, "PBE0-D3(BJ)": 0.53, "r²SCAN-D4": 0.56, "B2GP-PLYP-D3(BJ)": 0.57, "CCSD(T)": 0.5}, {"member": "e⁻ + WFCl2 → WFCl + Cl⁻", "note": "The methods disagree on the spin of WFCl: the quintet is lower in PBE0-D3(BJ) and r²SCAN-D4, by up to 0.44 eV. The relaxed WFCl is taken as the triplet in every method. The methods disagree on the spin of WFCl: the singlet is lower in r²SCAN-D4, by up to 0.13 eV. The relaxed WFCl is taken as the triplet in every method. Its own record has more doubts.", "ωB97M-V": 0.48, "PBE0-D3(BJ)": 0.95, "r²SCAN-D4": 1.13, "B2GP-PLYP-D3(BJ)": 0.68, "CCSD(T)": 0.62}, {"member": "e⁻ + RuFCl2 → RuFCl + Cl⁻", "note": "In B2GP-PLYP-D3(BJ), RuFCl2 slid away from the electronic state that it started in.", "ωB97M-V": -1.24, "PBE0-D3(BJ)": -1.06, "r²SCAN-D4": -0.77, "B2GP-PLYP-D3(BJ)": -1.19, "CCSD(T)": -1.2}, {"member": "e⁻ + CoFCl2 → CoFCl + Cl⁻", "ωB97M-V": -1.76, "PBE0-D3(BJ)": -1.45, "r²SCAN-D4": -0.81, "B2GP-PLYP-D3(BJ)": -1.78, "CCSD(T)": -1.52}, {"member": "e⁻ + RhFCl2 → RhFCl + Cl⁻", "ωB97M-V": -1.71, "PBE0-D3(BJ)": -1.4, "r²SCAN-D4": -0.98, "B2GP-PLYP-D3(BJ)": -1.5, "CCSD(T)": -1.5}, {"member": "e⁻ + IrFCl2 → IrFCl + Cl⁻", "ωB97M-V": -1.17, "PBE0-D3(BJ)": -0.89, "r²SCAN-D4": -0.8, "B2GP-PLYP-D3(BJ)": -1.01, "CCSD(T)": -1.09}, {"member": "e⁻ + BFCl2 → BFCl + Cl⁻", "ωB97M-V": 1.66, "PBE0-D3(BJ)": 1.58, "r²SCAN-D4": 1.47, "B2GP-PLYP-D3(BJ)": 1.57, "CCSD(T)": 1.61}, {"member": "e⁻ + AlFCl2 → AlFCl + Cl⁻", "ωB97M-V": 1.44, "PBE0-D3(BJ)": 1.31, "r²SCAN-D4": 1.32, "B2GP-PLYP-D3(BJ)": 1.39, "CCSD(T)": 1.46}, {"member": "e⁻ + GaFCl2 → GaFCl + Cl⁻", "ωB97M-V": 0.52, "PBE0-D3(BJ)": 0.53, "r²SCAN-D4": 0.5, "B2GP-PLYP-D3(BJ)": 0.58, "CCSD(T)": 0.65}, {"member": "e⁻ + InFCl2 → InFCl + Cl⁻", "ωB97M-V": 0.07, "PBE0-D3(BJ)": 0.04, "r²SCAN-D4": 0.0, "B2GP-PLYP-D3(BJ)": 0.06, "CCSD(T)": 0.13}, {"member": "e⁻ + CFCl2 → CFCl + Cl⁻", "ωB97M-V": -1.1, "PBE0-D3(BJ)": -0.71, "r²SCAN-D4": -0.75, "B2GP-PLYP-D3(BJ)": -0.95, "CCSD(T)": -1.1}, {"member": "e⁻ + SiFCl2 → SiFCl + Cl⁻", "ωB97M-V": -0.98, "PBE0-D3(BJ)": -0.61, "r²SCAN-D4": -0.49, "B2GP-PLYP-D3(BJ)": -0.76, "CCSD(T)": -0.83}, {"member": "e⁻ + GeFCl2 → GeFCl + Cl⁻", "ωB97M-V": -1.84, "PBE0-D3(BJ)": -1.61, "r²SCAN-D4": -1.56, "B2GP-PLYP-D3(BJ)": -1.73, "CCSD(T)": -1.78}, {"member": "e⁻ + SnFCl2 → SnFCl + Cl⁻", "ωB97M-V": -1.87, "PBE0-D3(BJ)": -1.72, "r²SCAN-D4": -1.66, "B2GP-PLYP-D3(BJ)": -1.89, "CCSD(T)": -1.88}, {"member": "e⁻ + NFCl2 → NFCl + Cl⁻", "ωB97M-V": -2.07, "PBE0-D3(BJ)": -2.1, "r²SCAN-D4": -2.17, "B2GP-PLYP-D3(BJ)": -2.12, "CCSD(T)": -2.03}, {"member": "e⁻ + PFCl2 → PFCl + Cl⁻", "ωB97M-V": -0.06, "PBE0-D3(BJ)": -0.08, "r²SCAN-D4": -0.12, "B2GP-PLYP-D3(BJ)": -0.13, "CCSD(T)": -0.09}, {"member": "e⁻ + AsFCl2 → AsFCl + Cl⁻", "ωB97M-V": -0.28, "PBE0-D3(BJ)": -0.21, "r²SCAN-D4": -0.23, "B2GP-PLYP-D3(BJ)": -0.26, "CCSD(T)": -0.23}, {"member": "e⁻ + SbFCl2 → SbFCl + Cl⁻", "ωB97M-V": -0.12, "PBE0-D3(BJ)": -0.04, "r²SCAN-D4": -0.05, "B2GP-PLYP-D3(BJ)": -0.07, "CCSD(T)": -0.04}], "agreement": {"margin": 0.05, "all methods": {"on_each_member's_sign": {"agree": 24, "disagree": 0, "too_close_to_tell": 2}, "on_each_pair's_order": {"agree": 297, "disagree": 11, "too_close_to_tell": 17}}, "PBE0-D3(BJ) against ωB97M-V": {"on_each_member's_sign": {"agree": 24, "disagree": 0, "too_close_to_tell": 2}, "on_each_pair's_order": {"agree": 308, "disagree": 4, "too_close_to_tell": 13}, "mean_difference": 0.106, "mean_absolute_difference_as_percent_of_the_mean_size": 12.8, "mean_absolute_difference_in_changes_between_members_as_percent_of_their_mean_size": 12.7}, "r²SCAN-D4 against ωB97M-V": {"on_each_member's_sign": {"agree": 24, "disagree": 0, "too_close_to_tell": 2}, "on_each_pair's_order": {"agree": 299, "disagree": 8, "too_close_to_tell": 18}, "mean_difference": 0.181, "mean_absolute_difference_as_percent_of_the_mean_size": 20.4, "mean_absolute_difference_in_changes_between_members_as_percent_of_their_mean_size": 20.7}, "B2GP-PLYP-D3(BJ) against ωB97M-V": {"on_each_member's_sign": {"agree": 26, "disagree": 0}, "on_each_pair's_order": {"agree": 308, "disagree": 3, "too_close_to_tell": 14}, "mean_difference": 0.0581, "mean_absolute_difference_as_percent_of_the_mean_size": 7.7, "mean_absolute_difference_in_changes_between_members_as_percent_of_their_mean_size": 7.1}, "CCSD(T) against ωB97M-V": {"on_each_member's_sign": {"agree": 25, "disagree": 0, "too_close_to_tell": 1}, "on_each_pair's_order": {"agree": 309, "disagree": 1, "too_close_to_tell": 15}, "mean_difference": 0.0635, "mean_absolute_difference_as_percent_of_the_mean_size": 7.2, "mean_absolute_difference_in_changes_between_members_as_percent_of_their_mean_size": 6.7}}}, {"quantity": "the threshold at 0 K of dissociative ionisation, in eV", "methods_and_checks": ["A threshold is the least energy that an electron has to bring for the parts at rest, with no barrier or resonance calculated, and a negative one means that the step gives out energy. Single points in PySCF, in a triple-zeta basis with diffuse functions (quadruple zeta for CCSD(T)), on ωB97X-D3(BJ) structures, with a shared spin–orbit shift and, unless the value is vertical, zero-point energy. A member may never have been made. Each ion has the lowest form that any start reached. Other isomers weren't searched for, and may lie lower. The check that follows covers only the members that are marked as within it. On 16 measured thresholds of dissociative ionisation (of halomethanes, three hydrides and three carbonyls), ωB97M-V is off by a mean of 0.25 eV (2.1%), which passes the limit of 3% that was set beforehand, as do its trends."], "members": [{"member": "e⁻ + ScFCl2 → ScFCl⁺ + Cl + 2 e⁻", "ωB97M-V": 12.26, "PBE0-D3(BJ)": 12.22, "r²SCAN-D4": 12.22, "B2GP-PLYP-D3(BJ)": 12.33, "CCSD(T)": 12.39}, {"member": "e⁻ + YFCl2 → YFCl⁺ + Cl + 2 e⁻", "ωB97M-V": 11.82, "PBE0-D3(BJ)": 11.75, "r²SCAN-D4": 11.77, "B2GP-PLYP-D3(BJ)": 11.81, "CCSD(T)": 11.86}, {"member": "e⁻ + LaFCl2 → LaFCl⁺ + Cl + 2 e⁻", "ωB97M-V": 11.12, "PBE0-D3(BJ)": 11.07, "r²SCAN-D4": 11.08, "B2GP-PLYP-D3(BJ)": 11.11, "CCSD(T)": 11.08}, {"member": "e⁻ + TiFCl2 → TiFCl⁺ + Cl + 2 e⁻", "note": "In PBE0-D3(BJ) and r²SCAN-D4, TiFCl⁺ slid away from the electronic state that it started in.", "ωB97M-V": 12.58, "PBE0-D3(BJ)": 12.6, "r²SCAN-D4": 12.72, "B2GP-PLYP-D3(BJ)": 12.64, "CCSD(T)": 12.75}, {"member": "e⁻ + ZrFCl2 → ZrFCl⁺ + Cl + 2 e⁻", "ωB97M-V": 12.5, "PBE0-D3(BJ)": 12.51, "r²SCAN-D4": 12.56, "B2GP-PLYP-D3(BJ)": 12.58, "CCSD(T)": 12.59}, {"member": "e⁻ + HfFCl2 → HfFCl⁺ + Cl + 2 e⁻", "ωB97M-V": 12.75, "PBE0-D3(BJ)": 12.7, "r²SCAN-D4": 12.81, "B2GP-PLYP-D3(BJ)": 12.74, "CCSD(T)": 12.75}, {"member": "e⁻ + NbFCl2 → NbFCl⁺ + Cl + 2 e⁻", "ωB97M-V": 12.41, "PBE0-D3(BJ)": 12.49, "r²SCAN-D4": 12.63, "B2GP-PLYP-D3(BJ)": 12.49, "CCSD(T)": 12.53}, {"member": "e⁻ + TaFCl2 → TaFCl⁺ + Cl + 2 e⁻", "note": "The triplet of TaFCl2 lies too close to its singlet to be sure of its spin. In ωB97M-V, TaFCl2 is a mixture of spins (⟨S²⟩ is 0.29, against 0.00 for a pure singlet), and no energy is corrected for that.", "ωB97M-V": 12.88, "PBE0-D3(BJ)": 12.71, "r²SCAN-D4": 12.8, "B2GP-PLYP-D3(BJ)": 12.78, "CCSD(T)": 12.81}, {"member": "e⁻ + MoFCl2 → MoFCl⁺ + Cl + 2 e⁻", "ωB97M-V": 12.8, "PBE0-D3(BJ)": 12.79, "r²SCAN-D4": 12.77, "B2GP-PLYP-D3(BJ)": 12.75, "CCSD(T)": 12.73}, {"member": "e⁻ + WFCl2 → WFCl⁺ + Cl + 2 e⁻", "ωB97M-V": 12.55, "PBE0-D3(BJ)": 12.53, "r²SCAN-D4": 12.52, "B2GP-PLYP-D3(BJ)": 12.48, "CCSD(T)": 12.42}, {"member": "e⁻ + RuFCl2 → RuFCl⁺ + Cl + 2 e⁻", "note": "In B2GP-PLYP-D3(BJ), RuFCl2 slid away from the electronic state that it started in.", "ωB97M-V": 12.44, "PBE0-D3(BJ)": 12.47, "r²SCAN-D4": 12.6, "B2GP-PLYP-D3(BJ)": 12.38, "CCSD(T)": 12.48}, {"member": "e⁻ + CoFCl2 → CoFCl⁺ + Cl + 2 e⁻", "ωB97M-V": 12.72, "PBE0-D3(BJ)": 12.66, "r²SCAN-D4": 12.82, "B2GP-PLYP-D3(BJ)": 12.61, "CCSD(T)": 12.74}, {"member": "e⁻ + RhFCl2 → RhFCl⁺ + Cl + 2 e⁻", "note": "The methods disagree on the spin of RhFCl⁺: the quintet is lower in r²SCAN-D4, by up to 0.16 eV. The relaxed RhFCl⁺ is taken as the triplet in every method.", "ωB97M-V": 12.46, "PBE0-D3(BJ)": 12.56, "r²SCAN-D4": 12.82, "B2GP-PLYP-D3(BJ)": 12.44, "CCSD(T)": 12.57}, {"member": "e⁻ + IrFCl2 → IrFCl⁺ + Cl + 2 e⁻", "ωB97M-V": 12.7, "PBE0-D3(BJ)": 12.64, "r²SCAN-D4": 12.74, "B2GP-PLYP-D3(BJ)": 12.66, "CCSD(T)": 12.63}, {"member": "e⁻ + BFCl2 → BFCl⁺ + Cl + 2 e⁻", "ωB97M-V": 12.98, "PBE0-D3(BJ)": 13.07, "r²SCAN-D4": 13.06, "B2GP-PLYP-D3(BJ)": 12.92, "CCSD(T)": 12.99}, {"member": "e⁻ + AlFCl2 → AlFCl⁺ + Cl + 2 e⁻", "ωB97M-V": 13.14, "PBE0-D3(BJ)": 13.15, "r²SCAN-D4": 13.23, "B2GP-PLYP-D3(BJ)": 13.1, "CCSD(T)": 13.17}, {"member": "e⁻ + GaFCl2 → GaFCl⁺ + Cl + 2 e⁻", "ωB97M-V": 12.73, "PBE0-D3(BJ)": 12.73, "r²SCAN-D4": 12.84, "B2GP-PLYP-D3(BJ)": 12.7, "CCSD(T)": 12.78}, {"member": "e⁻ + InFCl2 → InFCl⁺ + Cl + 2 e⁻", "ωB97M-V": 12.15, "PBE0-D3(BJ)": 12.1, "r²SCAN-D4": 12.19, "B2GP-PLYP-D3(BJ)": 12.11, "CCSD(T)": 12.17}, {"member": "e⁻ + CFCl2 → CFCl⁺ + Cl + 2 e⁻", "ωB97M-V": 12.6, "PBE0-D3(BJ)": 12.71, "r²SCAN-D4": 12.65, "B2GP-PLYP-D3(BJ)": 12.53, "CCSD(T)": 12.59}, {"member": "e⁻ + SiFCl2 → SiFCl⁺ + Cl + 2 e⁻", "ωB97M-V": 12.73, "PBE0-D3(BJ)": 12.87, "r²SCAN-D4": 12.89, "B2GP-PLYP-D3(BJ)": 12.74, "CCSD(T)": 12.81}, {"member": "e⁻ + GeFCl2 → GeFCl⁺ + Cl + 2 e⁻", "ωB97M-V": 12.47, "PBE0-D3(BJ)": 12.53, "r²SCAN-D4": 12.6, "B2GP-PLYP-D3(BJ)": 12.46, "CCSD(T)": 12.51}, {"member": "e⁻ + SnFCl2 → SnFCl⁺ + Cl + 2 e⁻", "ωB97M-V": 12.14, "PBE0-D3(BJ)": 12.12, "r²SCAN-D4": 12.19, "B2GP-PLYP-D3(BJ)": 12.08, "CCSD(T)": 12.14}, {"member": "e⁻ + NFCl2 → NFCl⁺ + Cl + 2 e⁻", "ωB97M-V": 12.17, "PBE0-D3(BJ)": 12.21, "r²SCAN-D4": 12.17, "B2GP-PLYP-D3(BJ)": 12.11, "CCSD(T)": 12.15}, {"member": "e⁻ + PFCl2 → PFCl⁺ + Cl + 2 e⁻", "ωB97M-V": 12.11, "PBE0-D3(BJ)": 12.27, "r²SCAN-D4": 12.28, "B2GP-PLYP-D3(BJ)": 12.09, "CCSD(T)": 12.11}, {"member": "e⁻ + AsFCl2 → AsFCl⁺ + Cl + 2 e⁻", "ωB97M-V": 12.08, "PBE0-D3(BJ)": 12.18, "r²SCAN-D4": 12.21, "B2GP-PLYP-D3(BJ)": 12.04, "CCSD(T)": 12.07}, {"member": "e⁻ + SbFCl2 → SbFCl⁺ + Cl + 2 e⁻", "ωB97M-V": 11.93, "PBE0-D3(BJ)": 11.97, "r²SCAN-D4": 12.01, "B2GP-PLYP-D3(BJ)": 11.87, "CCSD(T)": 11.89}], "agreement": {"margin": 0.05, "all methods": {"on_each_member's_sign": {"agree": 26, "disagree": 0}, "on_each_pair's_order": {"agree": 245, "disagree": 21, "too_close_to_tell": 59}}, "PBE0-D3(BJ) against ωB97M-V": {"on_each_member's_sign": {"agree": 26, "disagree": 0}, "on_each_pair's_order": {"agree": 271, "disagree": 7, "too_close_to_tell": 47}, "mean_difference": 0.015, "mean_absolute_difference_as_percent_of_the_mean_size": 0.5, "mean_absolute_difference_in_changes_between_members_as_percent_of_their_mean_size": 18.8}, "r²SCAN-D4 against ωB97M-V": {"on_each_member's_sign": {"agree": 26, "disagree": 0}, "on_each_pair's_order": {"agree": 259, "disagree": 13, "too_close_to_tell": 53}, "mean_difference": 0.0754, "mean_absolute_difference_as_percent_of_the_mean_size": 0.8, "mean_absolute_difference_in_changes_between_members_as_percent_of_their_mean_size": 23.4}, "B2GP-PLYP-D3(BJ) against ωB97M-V": {"on_each_member's_sign": {"agree": 26, "disagree": 0}, "on_each_pair's_order": {"agree": 280, "disagree": 0, "too_close_to_tell": 45}, "mean_difference": -0.0258, "mean_absolute_difference_as_percent_of_the_mean_size": 0.4, "mean_absolute_difference_in_changes_between_members_as_percent_of_their_mean_size": 12.1}, "CCSD(T) against ωB97M-V": {"on_each_member's_sign": {"agree": 26, "disagree": 0}, "on_each_pair's_order": {"agree": 275, "disagree": 6, "too_close_to_tell": 44}, "mean_difference": 0.0188, "mean_absolute_difference_as_percent_of_the_mean_size": 0.4, "mean_absolute_difference_in_changes_between_members_as_percent_of_their_mean_size": 17.2}}}, {"quantity": "the threshold at 0 K of dissociative attachment, with the electron on what remains, in eV", "methods_and_checks": ["A threshold is the least energy that an electron has to bring for the parts at rest, with no barrier or resonance calculated, and a negative one means that the step gives out energy. Single points in PySCF, in a triple-zeta basis with diffuse functions (quadruple zeta for CCSD(T)), on ωB97X-D3(BJ) structures, with a shared spin–orbit shift and, unless the value is vertical, zero-point energy. A member may never have been made. Each ion has the lowest form that any start reached. Other isomers weren't searched for, and may lie lower. Thresholds of attachment aren't checked against measurements."], "members": [{"member": "e⁻ + ScFCl2 → ScFCl⁻ + Cl", "note": "In the reference determinant of CCSD(T), ScFCl⁻ is a mixture of spins (⟨S²⟩ is 0.53, against 0.00 for a pure singlet), which makes CCSD(T) less sure.", "ωB97M-V": 3.94, "PBE0-D3(BJ)": 3.96, "r²SCAN-D4": 4.06, "B2GP-PLYP-D3(BJ)": 3.99, "CCSD(T)": 3.94}, {"member": "e⁻ + YFCl2 → YFCl⁻ + Cl", "ωB97M-V": 4.0, "PBE0-D3(BJ)": 4.0, "r²SCAN-D4": 4.2, "B2GP-PLYP-D3(BJ)": 3.92, "CCSD(T)": 3.78}, {"member": "e⁻ + LaFCl2 → LaFCl⁻ + Cl", "ωB97M-V": 4.3, "PBE0-D3(BJ)": 4.25, "r²SCAN-D4": 4.44, "B2GP-PLYP-D3(BJ)": 4.16, "CCSD(T)": 3.98}, {"member": "e⁻ + TiFCl2 → TiFCl⁻ + Cl", "note": "The methods disagree on the spin of TiFCl⁻: the quartet is lower in PBE0-D3(BJ) and r²SCAN-D4, by up to 0.04 eV. The relaxed TiFCl⁻ is taken as the doublet in every method. In the reference determinant of B2GP-PLYP-D3(BJ), TiFCl⁻ is a mixture of spins (⟨S²⟩ is 0.93, against 0.75 for a pure doublet), which makes B2GP-PLYP-D3(BJ) less sure.", "ωB97M-V": 3.38, "PBE0-D3(BJ)": 3.64, "r²SCAN-D4": 3.83, "B2GP-PLYP-D3(BJ)": 3.58, "CCSD(T)": 3.55}, {"member": "e⁻ + ZrFCl2 → ZrFCl⁻ + Cl", "note": "The methods disagree on the spin of ZrFCl⁻: the quartet is lower in r²SCAN-D4, by up to 0.04 eV. The relaxed ZrFCl⁻ is taken as the doublet in every method.", "ωB97M-V": 4.01, "PBE0-D3(BJ)": 4.19, "r²SCAN-D4": 4.39, "B2GP-PLYP-D3(BJ)": 4.07, "CCSD(T)": 3.94}, {"member": "e⁻ + HfFCl2 → HfFCl⁻ + Cl", "ωB97M-V": 3.98, "PBE0-D3(BJ)": 4.13, "r²SCAN-D4": 4.34, "B2GP-PLYP-D3(BJ)": 4.05, "CCSD(T)": 3.93}, {"member": "e⁻ + NbFCl2 → NbFCl⁻ + Cl", "note": "The methods disagree on the spin of NbFCl⁻: the quintet is lower in PBE0-D3(BJ) and r²SCAN-D4, by up to 0.17 eV. The relaxed NbFCl⁻ is taken as the triplet in every method.", "ωB97M-V": 3.18, "PBE0-D3(BJ)": 3.47, "r²SCAN-D4": 3.67, "B2GP-PLYP-D3(BJ)": 3.27, "CCSD(T)": 3.13}, {"member": "e⁻ + TaFCl2 → TaFCl⁻ + Cl", "note": "The methods disagree on the spin of TaFCl⁻: the singlet is lower in r²SCAN-D4, by up to 0.11 eV. The relaxed TaFCl⁻ is taken as the triplet in every method. The triplet of TaFCl2 lies too close to its singlet to be sure of its spin. Its own record has more doubts.", "ωB97M-V": 3.43, "PBE0-D3(BJ)": 3.52, "r²SCAN-D4": 3.82, "B2GP-PLYP-D3(BJ)": 3.44, "CCSD(T)": 3.31}, {"member": "e⁻ + MoFCl2 → MoFCl⁻ + Cl", "ωB97M-V": 2.21, "PBE0-D3(BJ)": 2.14, "r²SCAN-D4": 2.26, "B2GP-PLYP-D3(BJ)": 2.19, "CCSD(T)": 2.06}, {"member": "e⁻ + WFCl2 → WFCl⁻ + Cl", "note": "The methods disagree on the spin of WFCl⁻: the sextet is lower in r²SCAN-D4, by up to 0.02 eV. The relaxed WFCl⁻ is taken as the quartet in every method.", "ωB97M-V": 2.53, "PBE0-D3(BJ)": 2.84, "r²SCAN-D4": 3.06, "B2GP-PLYP-D3(BJ)": 2.65, "CCSD(T)": 2.5}, {"member": "e⁻ + RuFCl2 → RuFCl⁻ + Cl", "note": "In B2GP-PLYP-D3(BJ), RuFCl2 slid away from the electronic state that it started in.", "ωB97M-V": -0.02, "PBE0-D3(BJ)": 0.32, "r²SCAN-D4": 0.64, "B2GP-PLYP-D3(BJ)": -0.01, "CCSD(T)": 0.0}, {"member": "e⁻ + CoFCl2 → CoFCl⁻ + Cl", "note": "In the reference determinant of CCSD(T), CoFCl⁻ is a mixture of spins (⟨S²⟩ is 2.19, against 2.00 for a pure triplet), which makes CCSD(T) and B2GP-PLYP-D3(BJ) less sure.", "ωB97M-V": -0.48, "PBE0-D3(BJ)": -0.1, "r²SCAN-D4": 0.34, "B2GP-PLYP-D3(BJ)": -0.39, "CCSD(T)": -0.26}, {"member": "e⁻ + RhFCl2 → RhFCl⁻ + Cl", "ωB97M-V": -1.07, "PBE0-D3(BJ)": -0.68, "r²SCAN-D4": -0.31, "B2GP-PLYP-D3(BJ)": -1.01, "CCSD(T)": -0.98}, {"member": "e⁻ + IrFCl2 → IrFCl⁻ + Cl", "ωB97M-V": -0.35, "PBE0-D3(BJ)": -0.11, "r²SCAN-D4": 0.09, "B2GP-PLYP-D3(BJ)": -0.34, "CCSD(T)": -0.43}, {"member": "e⁻ + BFCl2 → BFCl⁻ + Cl", "ωB97M-V": 3.78, "PBE0-D3(BJ)": 3.92, "r²SCAN-D4": 3.93, "B2GP-PLYP-D3(BJ)": 3.83, "CCSD(T)": 3.72}, {"member": "e⁻ + AlFCl2 → AlFCl⁻ + Cl", "ωB97M-V": 2.75, "PBE0-D3(BJ)": 2.74, "r²SCAN-D4": 2.93, "B2GP-PLYP-D3(BJ)": 2.81, "CCSD(T)": 2.78}, {"member": "e⁻ + GaFCl2 → GaFCl⁻ + Cl", "ωB97M-V": 1.06, "PBE0-D3(BJ)": 1.15, "r²SCAN-D4": 1.2, "B2GP-PLYP-D3(BJ)": 1.14, "CCSD(T)": 1.15}, {"member": "e⁻ + InFCl2 → InFCl⁻ + Cl", "ωB97M-V": 0.41, "PBE0-D3(BJ)": 0.41, "r²SCAN-D4": 0.44, "B2GP-PLYP-D3(BJ)": 0.28, "CCSD(T)": 0.35}, {"member": "e⁻ + CFCl2 → CFCl⁻ + Cl", "ωB97M-V": 1.49, "PBE0-D3(BJ)": 1.66, "r²SCAN-D4": 1.57, "B2GP-PLYP-D3(BJ)": 1.46, "CCSD(T)": 1.43}, {"member": "e⁻ + SiFCl2 → SiFCl⁻ + Cl", "ωB97M-V": 1.94, "PBE0-D3(BJ)": 2.01, "r²SCAN-D4": 2.14, "B2GP-PLYP-D3(BJ)": 2.0, "CCSD(T)": 1.96}, {"member": "e⁻ + GeFCl2 → GeFCl⁻ + Cl", "ωB97M-V": 0.65, "PBE0-D3(BJ)": 0.73, "r²SCAN-D4": 0.8, "B2GP-PLYP-D3(BJ)": 0.68, "CCSD(T)": 0.65}, {"member": "e⁻ + SnFCl2 → SnFCl⁻ + Cl", "ωB97M-V": 0.37, "PBE0-D3(BJ)": 0.41, "r²SCAN-D4": 0.49, "B2GP-PLYP-D3(BJ)": 0.3, "CCSD(T)": 0.31}, {"member": "e⁻ + NFCl2 → NFCl⁻ (as loosely held pieces) + Cl", "note": "NFCl⁻ has 1 stretched or broken N–Cl bond (3.06 Å). Without the long bond, its pieces are NF (Hirshfeld charge -0.11) and Cl (Hirshfeld charge -0.89). So this value isn't comparable with an intact ion's. The singlet of NFCl⁻ lies too close to its triplet to be sure of its spin.", "ωB97M-V": -0.13, "PBE0-D3(BJ)": -0.17, "r²SCAN-D4": -0.26, "B2GP-PLYP-D3(BJ)": -0.36, "CCSD(T)": -0.19}, {"member": "e⁻ + PFCl2 → PFCl⁻ + Cl", "ωB97M-V": 2.31, "PBE0-D3(BJ)": 2.36, "r²SCAN-D4": 2.43, "B2GP-PLYP-D3(BJ)": 2.26, "CCSD(T)": 2.22}, {"member": "e⁻ + AsFCl2 → AsFCl⁻ + Cl", "ωB97M-V": 1.83, "PBE0-D3(BJ)": 1.93, "r²SCAN-D4": 2.02, "B2GP-PLYP-D3(BJ)": 1.84, "CCSD(T)": 1.8}, {"member": "e⁻ + SbFCl2 → SbFCl⁻ + Cl", "note": "The methods disagree on the spin of SbFCl⁻: the triplet is lower in r²SCAN-D4, by up to 0.03 eV. The relaxed SbFCl⁻ is taken as the singlet in every method.", "ωB97M-V": 1.81, "PBE0-D3(BJ)": 1.9, "r²SCAN-D4": 2.01, "B2GP-PLYP-D3(BJ)": 1.85, "CCSD(T)": 1.83}], "agreement": {"margin": 0.05, "all methods": {"on_each_member's_sign": {"agree": 23, "disagree": 2, "too_close_to_tell": 1}, "on_each_pair's_order": {"agree": 304, "disagree": 7, "too_close_to_tell": 14}}, "PBE0-D3(BJ) against ωB97M-V": {"on_each_member's_sign": {"agree": 25, "disagree": 0, "too_close_to_tell": 1}, "on_each_pair's_order": {"agree": 311, "disagree": 3, "too_close_to_tell": 11}, "mean_difference": 0.127, "mean_absolute_difference_as_percent_of_the_mean_size": 6.6, "mean_absolute_difference_in_changes_between_members_as_percent_of_their_mean_size": 8.1}, "r²SCAN-D4 against ωB97M-V": {"on_each_member's_sign": {"agree": 23, "disagree": 2, "too_close_to_tell": 1}, "on_each_pair's_order": {"agree": 310, "disagree": 6, "too_close_to_tell": 9}, "mean_difference": 0.278, "mean_absolute_difference_as_percent_of_the_mean_size": 13.5, "mean_absolute_difference_in_changes_between_members_as_percent_of_their_mean_size": 13.4}, "B2GP-PLYP-D3(BJ) against ωB97M-V": {"on_each_member's_sign": {"agree": 25, "disagree": 0, "too_close_to_tell": 1}, "on_each_pair's_order": {"agree": 314, "disagree": 1, "too_close_to_tell": 10}, "mean_difference": 0.0135, "mean_absolute_difference_as_percent_of_the_mean_size": 3.3, "mean_absolute_difference_in_changes_between_members_as_percent_of_their_mean_size": 5.1}, "CCSD(T) against ωB97M-V": {"on_each_member's_sign": {"agree": 25, "disagree": 0, "too_close_to_tell": 1}, "on_each_pair's_order": {"agree": 312, "disagree": 2, "too_close_to_tell": 11}, "mean_difference": -0.0327, "mean_absolute_difference_as_percent_of_the_mean_size": 3.9, "mean_absolute_difference_in_changes_between_members_as_percent_of_their_mean_size": 6.1}}}]}